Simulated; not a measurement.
{"material": "amorphous SiO₂/largely crystalline HfO₂ with an oxide layer of Y, at 3.6×10¹⁴ cations/cm²", "family": "thinner and thicker dipole layers between amorphous silica and largely crystalline hafnia", "design": {"dopant": "Y", "codopant": null, "share": 50, "cations": 4}, "added_cations_1e14_per_cm2": {"Y": 3.63}, "method": "Learned potentials made this structure. NEP89 quenched the two films, and PET-MAD relaxed them, and then, with every mass set to 25 u, melted the middle of the stack at 5000 K, held it at 3200 K for 4.5 ps, cooled it to 1400 K in 9 ps and then to 100 K, and relaxed it. r²SCAN at 500 eV (PAW, Γ point, dipole correction) then relaxed it for up to 12 steps, towards 0.12 eV/Å. Atoms tagged 0 stayed where the potentials put them, and those tagged 2 moved as one body. The undoped stacks' and crystalline oxides' values were calculated beforehand in the DFT code, with the same PAW files. A threshold shift is the vacuum step of a blank, which is the same stack with a layer of HfO₂, less this stack's. The blank's layer has as many cations as this one. What HSE06 adds to the blank is taken from a blank with eight. No cell was tested for whether bonds still join the silica to the hafnia.", "check_against_measurements": "At this dose the method failed its check. With La, Al and Y, mean shifts from the blank were 0.165 V off, where predicting no shift gives 0.166, though the three came out in the measured order. From the stack with no layer, which wasn't the check's zero, they were 0.05 V off. The measured values were interpolated or scaled from other doses, and the other elements and quantities are unchecked at this one. Measured with Y alone, in other stacks: −0.14 V for 0.1 nm of its oxide, and −0.22 V for 0.7 nm (Zheng et al., IEEE Transactions on Electron Devices, 2022).", "limits": "There is no silicon channel, gate metal or fixed charge, and the layer was put at the interface by hand. The potentials have no explicit long-range electrostatics. PET-MAD's energies favour large dipoles more than r²SCAN's do, so it probably exaggerates differences between layers. The slab's free faces can set its gap. The melt's height is fixed by an assumed volume for each oxide, which the added thickness mostly repeats.", "note": "This is one small glass. Its step scatters from glass to glass by 0.6 to 1.2 V, depending on the layer, so only the mean of many is a prediction. A state's shares are as the DFT code divides it among the atoms, and another division would give other shares.", "zero_of_the_shifts": "The blank only adds HfO₂ to HfO₂, which should shift nothing, yet its vacuum step lies 0.21 ± 0.05 V from that of the stack with no layer, for an unknown cause. So the zero of these shifts is unsure by about that much, and those from the blank were mostly more negative than the measured ones. This layer's mean shift is negative from the blank and positive from the stack with no layer, so the calculation doesn't show which way it moves a threshold.", "threshold_shift_of_all_cells_V": {"mean": -0.165, "standard_error": 0.071, "cells": 128, "mean_from_the_stack_with_no_layer": 0.048}, "r2SCAN": {"vacuum_step_hafnia_less_silica_eV": -1.743, "slab_gap_eV": 4.227, "highest_filled_state_shares": {"O": 0.95, "Si": 0.02, "Hf": 0.01, "Y": 0.02}, "lowest_empty_state_shares": {"O": 0.41, "Si": 0.0, "Hf": 0.59, "Y": 0.0}, "threshold_shift_V": 0.105, "largest_force_left_eV_per_angstrom": 0.075, "dopants": {"Y": {"effective_coordination_number": 4.42, "oxygen_bond_angstrom": 2.212, "share_of_its_oxygens_on_Si": 0.77, "share_of_its_oxygens_on_Hf": 0.31}}, "Si_O_Si_bridges": 43, "oxygens_on_one_Si": 10, "O_O_bonds": 0}, "HSE06_on_that_structure": {"vacuum_step_hafnia_less_silica_eV": -1.857, "slab_gap_eV": 5.267}, "structure_from_the_learned_potentials": {"cell_angstrom": [10.5, 10.5, 28.0], "elements": "O O Si O Si O Si O O O O Si O Si O O Si O O O O O O Si O O O O Si O O O Si Si Si O O Si O O Si O Si O O Si Si O O Si O Si Si O Si Si O O O O O O O O O O O Si O O Si Si O O Hf Hf O O O Hf Hf O O O O Hf Hf O Hf O Hf Hf O O O O O O O Hf Hf O O O O O O O O O Hf Hf O O O Hf Hf O O Hf O Hf O O O O Hf O Hf Hf O Hf Hf O O O O O Hf O Hf O O O O Y Y O O O O Y Y O", "tags": "0000110011101101010100000011000010000101101100111010111101000110010010101112212211121221222121112122111121111221121212222122211122211222121212211111111111", "positions_angstrom": [[2.664, 7.051, 7.488], [5.564, 3.476, 7.96], [6.219, 0.589, 6.99], [2.446, 10.055, 8.9], [4.325, 4.015, 11.798], [9.798, 0.067, 12.475], [6.163, 3.412, 6.459], [1.375, 8.033, 5.456], [8.496, 8.596, 14.188], [6.711, 6.565, 10.086], [0.068, 7.55, 12.213], [8.824, 4.387, 7.277], [5.472, 8.08, 11.906], [6.416, 1.917, 12.254], [7.292, 1.156, 8.102], [0.851, 5.443, 10.902], [5.41, 6.345, 5.966], [4.127, 7.058, 9.846], [6.736, 7.254, 5.657], [0.256, 10.024, 10.174], [0.376, 8.959, 7.707], [8.032, 5.595, 7.957], [9.531, 3.603, 8.518], [0.558, 3.048, 8.54], [3.46, 4.846, 8.538], [6.916, 9.828, 6.255], [6.437, 1.629, 10.636], [8.037, 10.02, 10.332], [0.179, 8.973, 6.109], [4.008, 6.889, 5.272], [3.392, 2.081, 8.56], [5.607, 4.732, 5.642], [1.22, 3.937, 11.354], [7.649, 8.38, 6.447], [3.836, 6.4, 8.416], [9.908, 4.815, 6.137], [5.872, 1.86, 5.993], [9.48, 0.148, 10.897], [5.21, 6.528, 7.564], [1.317, 7.765, 9.858], [9.178, 3.402, 13.215], [7.77, 8.082, 8.058], [5.334, 6.834, 10.945], [9.308, 6.89, 9.93], [9.162, 8.438, 5.81], [3.307, 0.58, 7.938], [7.934, 6.801, 9.053], [9.486, 2.642, 14.586], [2.702, 3.923, 12.069], [0.934, 4.253, 6.031], [4.892, 5.528, 11.855], [4.21, 3.451, 8.824], [7.617, 1.015, 9.704], [6.296, 0.568, 13.122], [1.114, 9.189, 9.114], [7.419, 8.543, 15.363], [0.987, 2.714, 5.41], [4.603, 3.443, 10.344], [1.383, 4.032, 7.561], [1.86, 5.415, 5.398], [4.829, 0.07, 7.686], [1.223, 3.028, 10.006], [9.094, 1.604, 10.189], [2.594, 0.757, 6.483], [7.766, 3.491, 6.478], [0.058, 3.378, 12.318], [0.278, 0.039, 5.602], [2.464, 6.873, 5.868], [6.163, 7.552, 15.16], [0.528, 1.597, 7.791], [0.234, 6.918, 10.72], [1.073, 1.298, 6.261], [6.873, 10.084, 15.517], [4.854, 5.205, 17.091], [8.71, 5.243, 18.599], [2.482, 8.718, 22.308], [1.011, 8.721, 20.914], [9.991, 1.854, 17.152], [8.982, 8.73, 20.707], [2.483, 1.716, 22.307], [8.972, 8.636, 18.589], [3.031, 9.417, 13.719], [0.151, 10.434, 15.227], [1.336, 10.47, 22.728], [2.002, 1.869, 16.996], [2.482, 5.214, 22.305], [10.399, 3.468, 21.192], [2.322, 3.491, 18.9], [7.736, 5.22, 22.292], [3.78, 6.967, 22.677], [5.145, 6.969, 21.202], [3.404, 1.726, 18.538], [3.779, 10.468, 22.682], [7.943, 2.428, 12.636], [8.633, 4.895, 13.284], [5.136, 8.792, 17.242], [8.982, 1.719, 20.71], [7.321, 5.153, 17.029], [1.014, 5.217, 20.909], [5.143, 10.469, 21.204], [3.446, 5.255, 18.521], [4.86, 0.086, 19.085], [10.108, 0.047, 19.021], [2.467, 7.207, 18.204], [3.728, 8.723, 20.721], [7.566, 6.967, 18.879], [10.152, 6.867, 19.004], [4.837, 3.476, 19.053], [4.796, 1.808, 17.077], [6.258, 8.72, 20.908], [5.146, 3.468, 21.201], [0.85, 3.496, 17.462], [10.103, 3.512, 19.076], [6.26, 1.717, 20.915], [10.031, 5.172, 17.008], [10.401, 6.969, 21.19], [3.7, 8.743, 18.648], [9.033, 6.972, 22.66], [6.59, 10.467, 22.726], [7.735, 8.72, 22.293], [8.986, 5.221, 20.706], [6.172, 6.853, 17.338], [1.335, 3.469, 22.728], [9.031, 10.472, 22.67], [3.732, 1.716, 20.721], [0.694, 7.254, 15.086], [0.698, 0.211, 17.112], [2.057, 5.088, 16.977], [7.737, 1.718, 22.297], [10.397, 10.472, 21.194], [3.78, 3.464, 22.677], [6.066, 0.2, 17.336], [8.671, 1.716, 18.615], [6.26, 5.22, 20.907], [6.591, 3.472, 22.722], [1.338, 6.966, 22.723], [4.866, 6.912, 19.048], [9.03, 3.47, 22.663], [0.803, 6.791, 17.02], [3.732, 5.215, 20.721], [6.143, 3.518, 17.505], [1.014, 1.72, 20.912], [6.592, 6.971, 22.721], [0.08, 8.724, 17.334], [7.564, 3.49, 18.946], [8.653, 0.699, 14.258], [0.996, 9.182, 13.65], [5.252, 2.995, 12.687], [2.448, 10.268, 18.23], [7.637, 10.322, 18.531], [7.29, 1.87, 17.026], [5.089, 9.224, 13.584], [9.486, 6.663, 13.87], [7.998, 8.06, 16.793]]}, "structure_after_r2SCAN": {"cell_angstrom": [10.5, 10.5, 28.0], "elements": "O O Si O Si O Si O O O O Si O Si O O Si O O O O O O Si O O O O Si O O O Si Si Si O O Si O O Si O Si O O Si Si O O Si O Si Si O Si Si O O O O O O O O O O O Si O O Si Si O O Hf Hf O O O Hf Hf O O O O Hf Hf O Hf O Hf Hf O O O O O O O Hf Hf O O O O O O O O O Hf Hf O O O Hf Hf O O Hf O Hf O O O O Hf O Hf Hf O Hf Hf O O O O O Hf O Hf O O O O Y Y O O O O Y Y O", "tags": "0000110011101101010100000011000010000101101100111010111101000110010010101112212211121221222121112122111121111221121212222122211122211222121212211111111111", "positions_angstrom": [[2.664, 7.051, 7.488], [5.564, 3.476, 7.96], [6.219, 0.589, 6.99], [2.446, 10.055, 8.9], [4.277, 4.093, 11.791], [9.665, 0.109, 12.478], [6.163, 3.412, 6.459], [1.375, 8.033, 5.456], [7.97, 8.824, 14.2], [6.692, 6.588, 10.093], [-0.078, 7.685, 12.182], [8.824, 4.387, 7.277], [5.426, 8.151, 11.869], [6.385, 2.046, 12.19], [7.292, 1.156, 8.102], [0.812, 5.508, 10.971], [5.41, 6.345, 5.966], [4.099, 7.092, 9.832], [6.736, 7.254, 5.657], [0.223, 10.064, 10.173], [0.376, 8.959, 7.707], [8.032, 5.595, 7.957], [9.531, 3.603, 8.518], [0.558, 3.048, 8.54], [3.46, 4.846, 8.538], [6.916, 9.828, 6.255], [6.415, 1.726, 10.583], [7.984, 10.05, 10.323], [0.179, 8.973, 6.109], [4.008, 6.889, 5.272], [3.392, 2.081, 8.56], [5.607, 4.732, 5.642], [1.18, 3.99, 11.373], [7.649, 8.38, 6.447], [3.836, 6.4, 8.416], [9.908, 4.815, 6.137], [5.872, 1.86, 5.993], [9.428, 0.17, 10.883], [5.21, 6.528, 7.564], [1.278, 7.798, 9.876], [9.144, 3.517, 13.207], [7.77, 8.082, 8.058], [5.304, 6.889, 10.925], [9.276, 6.886, 9.926], [9.162, 8.438, 5.81], [3.307, 0.58, 7.938], [7.913, 6.8, 9.044], [9.359, 2.759, 14.594], [2.667, 3.988, 12.081], [0.934, 4.253, 6.031], [4.86, 5.596, 11.846], [4.21, 3.451, 8.824], [7.594, 1.049, 9.696], [6.249, 0.689, 13.036], [1.093, 9.217, 9.119], [6.893, 8.774, 15.381], [0.987, 2.714, 5.41], [4.553, 3.475, 10.357], [1.383, 4.032, 7.561], [1.86, 5.415, 5.398], [4.829, 0.07, 7.686], [1.198, 3.083, 10.02], [9.066, 1.63, 10.186], [2.594, 0.757, 6.483], [7.766, 3.491, 6.478], [0.037, 3.41, 12.345], [0.278, 0.039, 5.602], [2.464, 6.873, 5.868], [5.622, 7.807, 15.124], [0.528, 1.597, 7.791], [0.181, 6.968, 10.734], [1.073, 1.298, 6.261], [6.364, 10.318, 15.534], [4.167, 5.48, 17.081], [8.019, 5.495, 18.577], [1.77, 8.976, 22.293], [0.299, 8.979, 20.899], [9.31, 2.015, 17.118], [8.27, 8.987, 20.692], [1.772, 1.974, 22.292], [8.298, 8.895, 18.592], [2.821, 9.615, 13.608], [-0.171, 10.559, 15.211], [0.624, 10.727, 22.713], [1.34, 2.111, 16.993], [1.771, 5.472, 22.29], [9.687, 3.725, 21.177], [1.624, 3.748, 18.858], [7.024, 5.477, 22.277], [3.069, 7.225, 22.662], [4.434, 7.226, 21.187], [2.737, 1.993, 18.514], [3.067, 10.725, 22.668], [7.899, 2.561, 12.59], [8.626, 5.019, 13.231], [4.485, 9.039, 17.205], [8.27, 1.976, 20.695], [6.643, 5.402, 17.012], [0.302, 5.475, 20.894], [4.431, 10.726, 21.189], [2.75, 5.515, 18.493], [4.2, 0.337, 19.056], [9.422, 0.287, 19.036], [1.785, 7.477, 18.177], [3.016, 8.98, 20.706], [6.857, 7.216, 18.873], [9.455, 7.114, 18.998], [4.133, 3.738, 19.034], [4.124, 2.058, 17.054], [5.546, 8.977, 20.893], [4.435, 3.725, 21.186], [0.161, 3.729, 17.397], [9.411, 3.74, 19.027], [5.548, 1.974, 20.9], [9.344, 5.43, 16.988], [9.689, 7.226, 21.175], [3.056, 8.992, 18.63], [8.321, 7.229, 22.645], [5.878, 10.724, 22.711], [7.023, 8.978, 22.278], [8.274, 5.478, 20.692], [5.509, 7.109, 17.31], [0.624, 3.726, 22.713], [8.319, 10.729, 22.655], [3.02, 1.973, 20.706], [0.146, 7.504, 15.071], [0.083, 0.428, 17.136], [1.366, 5.341, 16.961], [7.025, 1.975, 22.282], [9.686, 10.729, 21.18], [3.068, 3.722, 22.662], [5.414, 0.451, 17.283], [7.995, 1.963, 18.595], [5.548, 5.477, 20.892], [5.879, 3.73, 22.708], [0.626, 7.224, 22.708], [4.172, 7.176, 19.034], [8.318, 3.728, 22.648], [0.122, 7.041, 17.015], [3.02, 5.472, 20.706], [5.46, 3.777, 17.496], [0.302, 1.977, 20.897], [5.88, 7.228, 22.706], [-0.593, 8.971, 17.342], [6.867, 3.75, 18.944], [8.412, 0.816, 14.21], [0.796, 9.34, 13.654], [5.232, 3.105, 12.682], [1.79, 10.517, 18.25], [6.963, 10.562, 18.492], [6.614, 2.138, 17.038], [4.863, 9.418, 13.417], [9.059, 6.961, 13.696], [7.413, 8.251, 16.805]]}, "run_times": ["melt and quench of 2 cells with the learned potential PET-MAD, 64 runs (154 atoms): 2,004 to 4,438 s each on 4 vCPUs (AMD EPYC, Intel Xeon).", "r²SCAN relaxation, 128 runs (154 atoms): 98 to 738 s each on 16 vCPUs (AMD EPYC, Intel Xeon).", "HSE06 single point, 4 runs (154 atoms): 364 to 607 s each on 16 vCPUs (AMD EPYC)."]}